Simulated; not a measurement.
{"property": "adsorption energy", "adsorbate": "TaCl5", "adsorbate_name": "tantalum pentachloride", "adsorbate_formula": "Cl5Ta", "surface": "bare Cu(111)", "series": ["Adsorption of compounds of Ta on bare Cu(111), changing the ligands", "Adsorption of the compounds MCl5 on bare Cu(111), changing the central atom M", "Adsorption of TaCl5 on the close-packed faces of bare metals, changing the metal", "Adsorption of TaCl5 on the metals, nitrides and oxides that meet in selective deposition, changing the surface"], "definition": "The energy of the slab with one adsorbate, less those of the relaxed clean slab and the free adsorbate, so that a negative one means binding. It has no zero-point, thermal or spin–orbit term.", "method": "Plane-wave PAW DFT, with a dipole correction and Gaussian smearing of 0.2 eV, extrapolated to none. r²SCAN+rVV10 relaxed the slabs at a cutoff of 570 eV with a shifted 2×2 mesh, and their energies are single points with a shifted 4×4 mesh. rev-vdW-DF2 and vdW-DF2 each relaxed the lowest structure and its references again, with no search of its own (so a looser form may be lower in it) and with the slab scaled to its own lattice, at 510 eV (570 for vdW-DF2). The free adsorbate is in a box, at Γ with 0.01 eV of smearing. The DFT code's cutoffs are the middle of a smooth edge, and its single points have its search for lower electronic states. The slab's runs have no spin.", "slab": "The slab was cut from the bulk crystal, with 4 atomic layers. The lowest 2 are held at the bulk's places. Its cell has 64 Cu, and one adsorbate on one side, which is 1.14 per nm².", "search": "The learned potential PET-MAD with D3 and another learned potential proposed poses from 208 starts and 48 further moves. DFT took a few steps in 10 trials, and went on to relax 1. The search was for the whole molecule, and didn't look for its reactions, whose products may lie much lower. Starts were put in contact, so a barrier may lie between the gas and a structure here.", "known_errors": "Against 16 measured energies of NH₃ and small organic molecules on Cu, Ag, Au and Pt, r²SCAN+rVV10 failed our check. It missed them by 0.22 eV on average (31% of their mean), always binding too strongly, and changes between like cases by 0.22 eV (42%). The other methods' errors in the energies were 11% in rev-vdW-DF2, 34% in vdW-DF2 and 55% in RPBE (4 cases). None of those adsorbates had Cl or Ta. Against the RPA on its own structures, on Cu, Ru, Mo and TiN, r²SCAN+rVV10 bound molecules more strongly by 0.42 eV on average (44%, in 38 cases), and atoms and radicals by 0.45 eV (12%, in 17). rev-vdW-DF2 did so by 21% and 13%. In 70 random cases, two searches that were at least as thorough as this one differed by over 0.05 eV in five (by up to 1.2 eV, or about 50%), and in a sixth only one of them found a minimum with the molecule whole. So a lower structure is missed in a few per cent or more. In 25 cases, 1.3 to 2 times the area moved the energy by 0.02 eV on average (1%), and 0.19 at most. On ten metallic faces two more held layers moved CO's and O's energies by 0.06 eV on average (2%), and by 0.13 at most.", "adsorption_energy_eV": {"r²SCAN+rVV10": -1.6, "rev-vdW-DF2": -1.1, "vdW-DF2": -0.49}, "agreement": "The 3 functionals agree on the sign. They span 1.11 eV, or 69% of r²SCAN+rVV10's value.", "log10_of_the_desorption_rate_per_s": {"about": "Only an estimate, which takes the binding energy for the barrier. Its prefactor of 1e16 per second is assumed, and could be off by two or three powers of ten. Each 0.1 eV of error in the energy is about another, and r²SCAN+rVV10 mostly binds too strongly, so the true rate is probably higher, and may lie outside the range. A reaction may come first.", "150 °C": {"r²SCAN+rVV10": -3, "range_over_the_functionals": [-3, 10]}, "300 °C": {"r²SCAN+rVV10": 2, "range_over_the_functionals": [2, 12]}}, "in_r²SCAN+rVV10": {"geometry": {"about": "A bond here is a distance within 0.4 Å of the sum of two covalent radii, or 0.3 Å with H.", "binding": "Its Ta is bonded to 2 Cu of the surface; 4 of its Cl are each bonded to 1 Cu of the surface.", "bonds_to_the_surface": {"adsorbate Ta (which had bonds to 5 Cl) to surface Cu": {"ang": [2.55, 2.97], "bond_index_ICOBI": [0.42, 0.16]}, "adsorbate Cl (which had bonds to 1 Ta) to surface Cu": {"ang": [2.39, 2.4, 2.4, 2.42], "bond_index_ICOBI": [0.12, 0.12, 0.14, 0.12]}}, "height_of_its_lowest_Ta_over_the_outermost_Cu_ang": 2.35, "its_most_changed_bonds_free_and_adsorbed_ang": {"Ta–Cl": [[2.267, 2.447], [2.267, 2.397], [2.319, 2.425], [2.319, 2.396]]}, "largest_move_in_the_slab_but_for_H_ang": {"Cu": 0.13}, "shortest_distance_to_its_periodic_images_ang": 5.25}, "parts_of_the_energy_eV": {"straining_the_slab": 0.18, "straining_the_adsorbate": 1.68, "between_its_periodic_images_without_the_slab": -0.01, "joining_the_two_in_those_shapes": -3.45}, "rVV10's_term_within_the_whole_eV": -0.79, "bader_charges_e": {"net_on_the_adsorbate's_atoms": -0.55, "at_its_closest_bonds_before_and_after": {"adsorbate Ta (which had bonds to 5 Cl)": [2.56, 2.25], "adsorbate Cl (which had bonds to 1 Ta)": [-0.5, -0.56], "surface Cu": [-0.03, -0.29]}}, "dipole_of_the_free_adsorbate_debye": 0.01, "work_function_clean_and_covered_eV": [4.93, 5.31], "d_band_centre_of_the_clean_site_from_the_fermi_level_eV": {"Cu": -2.6}, "vibrations": {"about": "Harmonic and unscaled. The slab is fixed but for atoms bonded to the adsorbate (unless 6.5 or more times as heavy as their partner), so some modes are partly the slab's. The zero-point change is with all of it fixed. The adsorbed list has only modes with over 12% of their kinetic energy on the adsorbate, so it may lack the Cu–Ta stretching against the surface, in which mostly the slab's lighter atom moves. Modes against the surface are rough, and those under 100 cm⁻¹ aren't listed.", "free_per_cm": [406, 405, 405, 365, 332, 188, 187, 167, 141, 141], "adsorbed_per_cm": [349, 297, 275, 265, 249, 214, 207, 202, 197, 195, 186, 182, 151, 151, 124, 122, 118, 117], "change_of_zero_point_energy_on_adsorption_eV": 0.0}, "structure": {"about": "In Å, from the slab's nearest atom, with z along the outward normal.", "cell_ang": [[10.07, 0.0, 0.0], [-5.035, 8.721, 0.0], [0.0, 0.0, 27.0]], "adsorbate": ["Ta 0.93 1.72 2.24", "Cl -0.13 -0.43 2.35", "Cl 2.04 3.90 2.31", "Cl 1.06 1.80 4.56", "Cl 3.07 0.58 2.25", "Cl -1.25 2.72 2.34"], "nearest_atoms_of_the_slab": ["Cu 0.00 0.00 0.00", "Cu -1.25 2.23 0.00", "Cu 2.51 4.36 0.00", "Cu 2.54 0.03 -0.04", "Cu 1.25 2.18 -0.25", "Cu 3.81 2.21 -0.14", "Cu 5.07 0.01 -0.14", "Cu -0.01 4.41 -0.15", "Cu -1.28 -2.18 -0.15", "Cu -2.53 4.41 -0.14", "Cu 1.26 -2.18 -0.14", "Cu -2.53 0.01 -0.14", "Cu -3.77 2.20 -0.14", "Cu 1.26 6.57 -0.13", "Cu 3.79 -2.16 -0.14"]}}, "as_the_other_functionals_relaxed_it": {"rev-vdW-DF2": {"lattice_longer_by_percent": 1.3, "bond_from_its_Ta_to_Cu_ang": 2.6}, "vdW-DF2": {"lattice_longer_by_percent": 5.4, "binding": "No atom of it is within bonding distance of the surface, and it has no ordinary hydrogen bond.", "distance_from_its_Cl_to_Cu_ang": 3.22}}, "orbital_levels_from_the_vacuum_eV": {"about": "An empty level within 1.2 eV of the vacuum is left out.", "r²SCAN+rVV10": {"free_adsorbate": {"highest_filled": -8.12, "lowest_empty": -4.33}}}, "runs_below": "They are those on the slab with its adsorbate, and any that ran out of memory. The references' had like inputs, and are left out with their warnings. The first steps were stopped after six on purpose, which the DFT code can call a failure.", "run_times": ["relaxations with a learned potential, and not DFT (70 atoms): 10 s on one shared H100.", "search for poses with the learned potential PET-MAD-S 1.6.0 and D3 (70 atoms): 704 s on 16 vCPUs (AMD EPYC).", "r²SCAN+rVV10 first steps from several poses in the DFT code, 3 runs (70 atoms): 556 to 1,143 s each on 8 vCPUs (AMD EPYC).", "r²SCAN+rVV10 forces at displaced structures, for vibrations, in the DFT code (70 atoms): 3,638 s on 8 vCPUs (AMD EPYC).", "r²SCAN+rVV10 single point (70 atoms): 636 s on 16 vCPUs (AMD EPYC).", "rev-vdW-DF2 relaxation (70 atoms): 172 s on 8 vCPUs (AMD EPYC).", "rev-vdW-DF2 single point (70 atoms): 83 s on 16 vCPUs (AMD EPYC).", "vdW-DF2 relaxation (70 atoms): 645 s on 8 vCPUs (AMD EPYC).", "vdW-DF2 single point (70 atoms): 112 s on 16 vCPUs (AMD EPYC)."]}